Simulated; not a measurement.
{"formula": "PdPt2AuO6", "space_group": "Cmmm", "property": "magnetic ground state among collinear orders", "method": {"name": "r²SCAN", "program": "dft", "known_error": "On oxides and halides that come out as metals without a U in our tests, it told rightly whether a magnet has a net moment or is an antiferromagnet in 25 of 44, and gave moments to 32 of 38 that have no magnetic order. Its competing phases and elements may have used any of our builds. Put on one zero, their energies agreed within 0.13 meV per atom in nine of ten, but about one magnetic run in fifty ended in another state."}, "notes": ["The moments are spins alone, and a site's is that within a sphere whose radius is about 0.4 of its atom's shortest bond.", "A label such as O1 counts that element's sites, in the structure's order.", "The values with spin–orbit coupling rest on a further run, with no atom moved and the spins started along c. All the others leave it out.", "Without a U, r²SCAN can turn an insulating oxide or halide with moments into a metal.", "r²SCAN can give a metal moments that are too large, or that the real one lacks, and can choose the wrong order."], "caution": "Some of these results are doubtful; see the notes after them.", "values": {"magnetic_order": "antiferromagnetic", "kind_of_order_is_decided_in_this_method": true, "net_moment_μB_per_formula_unit": 0.0, "site_moments_μB": {"Au": [0.41, -0.41], "O1": [0.17, -0.17, 0.0]}, "with_spin_orbit": {"sizes_of_spin_moments_μB": {"Au": 0.39, "O": {"from": 0.0, "to": 0.17}}}, "without_it_on_the_same_k_points": {"sizes_of_spin_moments_μB": {"Au": 0.4, "O": {"from": 0.0, "to": 0.17}}}, "list_of_orders": [{"order": "the ground state's order (spins opposed in half of the Au–Au pairs at 3.13 Å and all at 6.32 Å)", "energy_meV_per_magnetic_atom": -12.0}, {"order": "spins opposed in all of the Au–Au pairs at 3.13 Å and all at 6.32 Å", "energy_meV_per_magnetic_atom": -7.5}, {"order": "spins opposed in none of the Au–Au pairs at 3.13 Å and all at 6.32 Å", "energy_meV_per_magnetic_atom": -4.2}, {"order": "parallel spins", "energy_meV_per_magnetic_atom": 0}]}, "structure": {"cell": {"a": 7.271, "b": 10.331, "c": 3.132}, "sites": [["Pd", "2a", 0, 0, 0], ["Pt", "4f", 0.25, 0.25, 0.5], ["Au", "2b", 0.5, 0, 0], ["O", "4j", 0, 0.3397, 0.5], ["O", "8p", 0.1996, 0.1322, 0]], "relaxed_in": "r²SCAN", "starting_structure": "a calculated one from the Open Quantum Materials Database"}, "ground_state": {"method": "r²SCAN", "program": "dft", "energy_above_hull_meV_per_atom": 60}, "notes_on_the_results": {"notes": ["By their coarse meshes of k-points, the list's energies can be several meV off.", "Spins are opposed in half of the Au–Au pairs at 3.13 Å.", "This is the lowest state found from 14 collinear starts. The list's distances and energies, per Au, are from rougher runs with fewer k-points, on the structure relaxed from parallel spins. With the two compared states relaxed and with the full k-points, this state lies 9.5 meV per Au below parallel spins. The list leaves out further states, from +1.1 up.", "In its magnetic order, a distortion shifts atoms by up to 0.01 Å, which is averaged out in the structure that is given."]}}